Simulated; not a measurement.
{"formula": "Mn2MoGe", "space_group": "I4/mmm", "property": "magnetic ground state among collinear orders", "method": {"name": "r²SCAN", "program": "dft", "known_error": "On metals of V to Ni other than oxides and halides in our tests, it told rightly whether a magnet has a net moment or is an antiferromagnet in 82 of 96, made strong magnets' net moments 14% too large on average, and gave moments to 13 of 22 that have no magnetic order. Its competing phases and elements may have used any of our builds. Put on one zero, their energies agreed within 0.13 meV per atom in nine of ten, but about one magnetic run in fifty ended in another state."}, "notes": ["The moments are spins alone, and a site's is that within a sphere whose radius is about 0.4 of its atom's shortest bond.", "Plain r²SCAN's moments in the antiferromagnetic metals that we tested were about right where the measured ones are large, but 1 to 2 μB too high where those are about 2 μB or less. Plain r²SCAN also gives moments, small or large, to many metals that have no magnetic order.", "r²SCAN's large moments on Mn made several metals' volumes over 5% too large in our tests."], "caution": "Some of these results are doubtful; see the notes after them.", "structure": {"cell": {"a": 3.727, "c": 8.207}, "sites": [["Mn", "4d", 0, 0.5, 0.25], ["Mo", "2a", 0, 0, 0], ["Ge", "2b", 0, 0, 0.5]], "relaxed_in": "r²SCAN", "starting_structure": "a calculated one from the Alexandria database"}, "values": {"magnetic_order": "antiferromagnetic", "kind_of_order_is_decided_in_this_method": true, "net_moment_μB_per_formula_unit": 0.0, "site_moments_μB": {"Mn": [3.45, -3.45]}, "list_of_orders": [{"order": "the ground state's order (spins opposed in all of the Mn–Mn pairs at 2.64 Å and none at 4.10 Å)", "energy_meV_per_magnetic_atom": -153}, {"order": "spins opposed in all of the Mn–Mn pairs at 2.64 Å and all at 4.10 Å", "energy_meV_per_magnetic_atom": -20}, {"order": "parallel spins on Mn with Mo opposed", "energy_meV_per_magnetic_atom": 0}, {"order": "spins opposed in half of the Mn–Mn pairs at 2.64 Å and half at 4.10 Å", "energy_meV_per_magnetic_atom": 31}]}, "ground_state": {"method": "r²SCAN", "program": "dft", "energy_above_hull_meV_per_atom": 109}, "notes_on_the_results": {"notes": ["By their coarse meshes of k-points, the list's energies can be several meV off.", "In a separate calculation of its elastic constants at 0 K, a strain lowered the structure's energy, so it came out mechanically unstable. These values are for it undistorted.", "The crystal's relaxation began in space group Fm-3m with 4 atoms in the primitive cell, and didn't keep that symmetry.", "Spins are opposed in all of the Mn–Mn pairs at 2.64 Å and in none at 3.73 Å. The spins form alternating (100) layers, 1.9 Å apart. In the usual cubic axes of the undistorted crystal, they are (110) layers.", "This is the lowest state found from 25 collinear starts. The list's distances and energies, per Mn, are from rougher runs with fewer k-points, on one structure close to the final one. With the two compared states relaxed and with the full k-points, this state lies 106 meV per Mn below the state whose large Mn spins are parallel. The list leaves out further states, from +48 up.", "Parallel spins gain 141 meV per Mn by a distortion that changes the crystal's symmetry, to which an opposed order led, and the comparison allows for that."]}}